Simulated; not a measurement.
{"formula": "Sr2ZnHfSe5", "space_group": "Cmc2_1", "property": "relaxed structure and formation energy", "method": {"name": "r²SCAN+rVV10", "program": "dft"}, "notes": ["A learned potential took the relaxation's first steps, and DFT finished it. No distortion of lower symmetry was looked for, except any that an order of spins or orbitals brings, so the crystal may be unstable against one.", "The values with spin–orbit coupling rest on a further run, with no atom moved. All the others leave it out.", "The hull is built from a list of measured and predicted phases of these elements, in the same method. Most of those were relaxed by a learned potential and then loosely by DFT, which in a few left the potential's cell as it was.", "In our tests the cohesive energies of 22 transition metals missed by 0.4 eV per atom on average, and a compound carries its elements' errors in proportion.", "A label such as Sr1 counts that element's sites, in the structure's order.", "Our list of phases has no other structure of this formula, so none was compared."], "caution": "Some of these results are doubtful; see the notes after them.", "values": {"formation_energy_eV_per_atom": -1.737, "energy_above_hull_meV_per_atom": 24, "cohesive_energy_eV_per_atom": 4.6, "band_gap_eV": 0.94, "gap_is_direct": false, "least_direct_gap_eV": 1.01, "density_g_per_cm3": 5.92, "volume_Å3_per_atom": 25.36, "magnetic_order": "none", "formation_energy_with_spin_orbit_eV_per_atom": -1.735, "band_gap_with_spin_orbit_eV": 0.86, "least_direct_gap_with_spin_orbit_eV": 0.93, "dimensions_of_bonding": 3, "is_polar": true, "nearest_neighbours_Å": {"Zn–Se": 2.36, "Hf–Se": 2.61, "Sr–Se": 3.04}, "neighbours": {"Sr1": "8 Se at 3.05 to 3.50 Å", "Sr2": "8 Se at 3.04 to 3.55 Å", "Zn": "4 Se (1 at 2.36, 2 at 2.43 and 1 at 2.67 Å) [ZnSe₄, with angles of 96, 100, 111 and 121°]", "Hf": "6 Se at 2.61 to 2.73 Å [HfSe₆ octahedron, angles 85 to 96°]", "Se1": "2 Zn at 2.43 Å (111° apart), 1 Hf at 2.72 Å and 2 Sr at 3.46 and 3.55 Å", "Se2": "2 Hf at 2.70 Å (96° apart) and 3 Sr (1 at 3.16 and 2 at 3.22 Å)", "Se3": "1 Zn at 2.67 Å, 2 Hf at 2.73 Å and 3 Sr (1 at 3.28 and 2 at 3.50 Å)", "Se4": "1 Hf at 2.61 Å and 4 Sr (2 at 3.11 and 2 at 3.16 Å)", "Se5": "1 Zn at 2.36 Å and 4 Sr (2 at 3.04 and 2 at 3.05 Å)"}, "shortest_distances_of_other_pairs_Å": {"Zn–Hf": 3.52, "Sr–Zn": 3.97}, "lowest_mixture_of_other_formulas": [{"formula": "SrSe", "space_group": "Fm-3m", "share_of_atoms": 0.444, "formation_energy_eV_per_atom": -2.388, "structure_is_from": "the Materials Project"}, {"formula": "HfSe2", "space_group": "P-3m1", "share_of_atoms": 0.333, "formation_energy_eV_per_atom": -1.545, "structure_is_from": "the Materials Project"}, {"formula": "ZnSe", "space_group": "F-43m", "share_of_atoms": 0.222, "formation_energy_eV_per_atom": -0.828, "structure_is_from": "the Materials Project"}], "energy_above_that_mixture_meV_per_atom": 24}, "structure": {"cell": {"a": 4.018, "b": 17.902, "c": 12.694}, "sites": [["Sr", "4a", 0, 0.1098, 0], ["Sr", "4a", 0, 0.1251, 0.3697], ["Zn", "4a", 0, 0.4436, 0.2408], ["Hf", "4a", 0, 0.2088, 0.6654], ["Se", "4a", 0, 0.0588, 0.6331], ["Se", "4a", 0, 0.2855, 0.0232], ["Se", "4a", 0, 0.3032, 0.3106], ["Se", "4a", 0, 0.3544, 0.6801], ["Se", "4a", 0, 0.5006, 0.4081]], "relaxed_in": "r²SCAN+rVV10", "before_relaxation": {"source": "a calculated one from the Alexandria database", "space_group": "Cmc2_1", "cell": {"a": 4.054, "b": 18.184, "c": 12.863}, "sites": [["Sr", "4a", 0, 0.1092, 0], ["Sr", "4a", 0, 0.1242, 0.3675], ["Zn", "4a", 0, 0.4396, 0.2379], ["Hf", "4a", 0, 0.2099, 0.6616], ["Se", "4a", 0, 0.0615, 0.6285], ["Se", "4a", 0, 0.2838, 0.0198], ["Se", "4a", 0, 0.3013, 0.3053], ["Se", "4a", 0, 0.3542, 0.6779], ["Se", "4a", 0, 0.4992, 0.4039]]}}, "notes_on_the_results": {"notes": ["Through its 8 Se, Sr1 shares faces with 3 Sr, edges with 3 Sr, 2 Zn and 3 Hf, and corners with 4 Sr, 2 Zn and 3 Hf. Through its 8 Se, Sr2 shares faces with 3 Sr and 1 Hf, edges with 3 Sr and 2 Hf, and corners with 4 Sr, 5 Zn and 2 Hf. Through its 4 Se, Zn shares edges with 2 Sr and 2 Hf, and corners with 7 Sr and 2 Zn (Zn–Se–Zn 111°). Through its 6 Se, Hf shares a face with 1 Sr, edges with 5 Sr, 2 Zn and 2 Hf, and corners with 5 Sr.", "The formation energy is relative to fcc Sr (ferromagnetic in r²SCAN+rVV10, unlike the real metal; the moments lower that metal by about 8 meV per Sr atom), hcp Zn, hcp Hf and trigonal Se.", "No moments survive from a start with parallel spins.", "The band gap is indirect, from Γ to the zone-boundary point k = (0, 1, 0). The least direct gap lies at Γ. Here k is in the reciprocal axes of the conventional cell.", "At its size, the gap in r²SCAN+rVV10 is typically 20 to 40% too narrow, by our tests, and can be under half the real one."], "on_the_method": {"known_error": "On compounds with a large volume per atom in our tests, it missed measured formation enthalpies by 0.06 eV per atom and volumes by 1.7% on average. Its competing phases and elements may have used any of our builds. Put on one zero, their energies agreed within 0.13 meV per atom in nine of ten, but about one magnetic run in fifty ended in another state."}}, "run_times": {"relaxation_and_ground_state": ["The learned potential PET-MAD, first guess at the structure, which DFT may not use (18 atoms): 10 s on 4 vCPUs (Intel Xeon).", "r²SCAN+rVV10 single point, 2 runs (18 atoms): 24 s (24 k-points) and 42 s (20 k-points, spin-polarised) on 4 vCPUs (AMD EPYC).", "r²SCAN+rVV10 single point, 2 runs (18 atoms): 19 s (120 k-points) and 27 s (160 k-points) on 16 vCPUs (AMD EPYC).", "r²SCAN+rVV10 relaxation, 2 runs (18 atoms): 17 s (81 k-points, 2 steps) and 23 s (20 k-points, 8 steps) on 16 vCPUs (AMD EPYC).", "r²SCAN+rVV10 single point with band energies, 2 runs (18 atoms, 81 k-points): 17 s (bands at 8 k-points) and 36 s (bands at 69 k-points) on 16 vCPUs (AMD EPYC).", "r²SCAN+rVV10+SOC single point with band energies (18 atoms, 24 k-points, bands at 11 k-points): 45 s on 16 vCPUs (AMD EPYC).", "Together these used 54 vCPU-minutes."]}}